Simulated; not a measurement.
{"formula": "NdPtGe2", "space_group": "Immm", "property": "Bader charges", "method": {"name": "r²SCAN, with Bader's analysis of the density", "program": "our DFT code", "known_error": "In our tests on ten compounds of lanthanides with 4f in the core, our DFT code's charge on the lanthanide was 0.03 to 0.08 e higher than VASP's, and no other element's differed by more."}, "notes": ["Sites are numbered by element in the order of the structure's list, and are given only where an element's atoms differ by 0.05 e or more.", "A Bader charge is not an oxidation state: in a salt it's usually smaller, and in an alloy it also counts how the atoms share the space.", "Our own script averages the atoms' charges, and gives any maximum of the density on a bond between two like atoms of a non-metal or metalloid to those atoms.", "Electrons between the atoms, as in an electride, count as an atom's unless the density has a maximum there.", "The values leave out spin–orbit coupling.", "The remaining notes are on the crystal's structure and ground state.", "Nd is calculated as trivalent, with its 4f electrons held in the core, so their moment and levels are left out. Its PAW file is pslibrary's, regenerated with an added f projector that was set by agreement with VASP.", "The ground state's values with spin–orbit coupling are our DFT code's without it, plus the changes that VASP finds in r²SCAN, since our DFT code can't add it with our PAW files that hold 4f electrons in the core."], "caution": "The crystal's structure or ground state is in some doubt; see the notes after the results.", "values": {"mean_charges_e": {"Nd": 1.59, "Pt": -1.27, "Ge": -0.16}, "charges_of_unlike_sites_e": {"Nd1": 1.63, "Nd2": 1.55, "Ge1": -0.14, "Ge2": -0.61, "Ge3": 0.05}, "mean_basin_volumes_Å3": {"Nd": 19.6, "Pt": 23.0, "Ge": 19.1}}, "structure": {"cell": {"a": 4.432, "b": 8.806, "c": 16.556}, "sites": [["Nd", "4g", 0, 0.2422, 0], ["Nd", "4i", 0, 0, 0.2025], ["Pt", "8l", 0, 0.2461, 0.3505], ["Ge", "4i", 0, 0, 0.4264], ["Ge", "4j", 0.5, 0, 0.0742], ["Ge", "8l", 0, 0.3493, 0.1989]], "relaxed_in": "r²SCAN", "starting_structure": "a calculated one from the Materials Project"}, "ground_state": {"method": "r²SCAN", "program": "our DFT code", "energy_above_hull_meV_per_atom": 0, "magnetic_order_without_4f_moments": "none"}, "notes_on_the_results": {"notes": ["The remaining notes are on the crystal's structure and ground state.", "Learned potentials relaxed some other structures of this formula and put them higher, and DFT didn't calculate them, so one may still be lower."]}, "run_times": {"this_property": ["Our DFT code, r²SCAN single point with Bader charges (16 atoms, 288 k-points): 25 s on 16 vCPUs (AMD EPYC)."]}}